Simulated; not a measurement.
{"formula": "CaN2Cl2", "space_group": "C2/m", "property": "electric field gradients and quadrupole couplings", "method": {"name": "r²SCAN+rVV10", "program": "dft", "known_error": "In our tests on 74 crystals, 83 quadrupole couplings of various elements lay typically 10% from the measured ones, and within 25% four times in five, though small ones can be far off."}, "notes": ["The gradients are for atoms at rest. Vzz is the tensor's principal value of largest size. A coupling is the size of eQVzz/h, for the isotope's tabulated quadrupole moment Q (Stone, IAEA, INDC(NDS)-0833, 2021).", "The remaining notes are on the crystal's structure and ground state.", "The gap in r²SCAN+rVV10 is typically 20 to 30% too narrow, by our tests."], "values": {"sites": {"Ca": {"Vzz_1e21_V_per_m2": 1.4, "asymmetry": 0.01, "isotope": "43Ca", "quadrupole_coupling_size_MHz": 1.38, "highest_NQR_line_MHz": 0.295}, "N": {"Vzz_1e21_V_per_m2": -11.5, "asymmetry": 0.0, "isotope": "14N", "quadrupole_coupling_size_MHz": 5.66, "highest_NQR_line_MHz": 4.25}, "Cl": {"Vzz_1e21_V_per_m2": -1.8, "asymmetry": 0.03, "Vzz_axis": "at 59° to its shortest bond (to Ca)", "isotope": "35Cl", "quadrupole_coupling_size_MHz": 3.56, "highest_NQR_line_MHz": 1.78}}}, "structure": {"cell": {"a": 7.052, "b": 4.072, "c": 8.972, "beta": 99.62}, "sites": [["Ca", "2a", 0, 0, 0], ["N", "4i", 0.0537, 0, 0.4626], ["Cl", "4i", 0.3669, 0, 0.1586]], "relaxed_in": "r²SCAN+rVV10", "starting_structure": "a calculated one from the Alexandria database"}, "ground_state": {"method": "r²SCAN+rVV10", "program": "dft", "energy_above_hull_meV_per_atom": 24, "magnetic_order": "none"}, "notes_on_the_results": {"notes": ["By Löwdin's projections, Cl's p orbital along the axis of Vzz holds 1.86 electrons, and the two across it 1.84 each on average. These counts move charge from anions to cations, so they compare only between sites with like neighbours, and to about 0.03 electron. In our tests an imbalance of under 0.2 electron followed the gradient poorly."]}, "run_times": {"this_property": ["r²SCAN+rVV10 single point with electric field gradients (5 atoms, 288 k-points): 11 s on 4 vCPUs (Intel Xeon).", "r²SCAN+rVV10 single point (5 atoms, 288 k-points): 13 s on 4 vCPUs (Intel Xeon).", "Together these used 96 vCPU-seconds."]}}